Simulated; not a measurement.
{"material": "amorphous SiO₂/largely crystalline HfO₂ with an oxide layer of 75% Lu and 25% Sr", "family": "dipole layers between amorphous silica and largely crystalline hafnia", "design": {"dopant": "Lu", "codopant": "Sr", "share": 25}, "added_cations_1e14_per_cm2": {"Lu": 5.44, "Sr": 1.81}, "method": "Learned potentials made this structure. NEP89 quenched the two films, and PET-MAD relaxed them, and then, with every mass set to 25 u, melted the middle of the stack at 5000 K, held it at 3200 K for 4.5 ps, cooled it to 1400 K in 9 ps and then to 100 K, and relaxed it. r²SCAN at 500 eV (PAW, Γ point, dipole correction) then relaxed it for up to 12 steps, towards 0.12 eV/Å. Atoms tagged 0 stayed where the potentials put them, and those tagged 2 moved as one body. The undoped stacks' and crystalline oxides' values were calculated beforehand in the DFT code, with the same PAW files. A threshold shift is the vacuum step of a blank, which is the same stack with a layer of HfO₂, less this stack's.", "check_against_measurements": "This method missed its check: for six elements, differences between mean shifts were 0.32 V off, where 0.25 was allowed and predicting no change gives 0.44. That supports a large change's direction, and not its size. The other quantities are unchecked. No measured shift was compared for Lu. Measured with Sr alone, in other stacks: the most negative of five caps of unknown dose (Kirsch et al., Applied Physics Letters, 2008), whose shifts were 0.25 to 0.6 V in size (Sivasubramani et al., VLSI Symposium 2007).", "limits": "There is no silicon channel, gate metal or fixed charge, and the layer was put at the interface by hand. The potentials have no explicit long-range electrostatics. PET-MAD's energies favour large dipoles more than r²SCAN's do, so it probably exaggerates differences between layers. The slab's free faces can set its gap. The melt's height is fixed by an assumed volume for each oxide, which the added thickness mostly repeats.", "note": "This is one small glass. Its step scatters from glass to glass by 0.6 to 1.2 V, depending on the layer, so only the mean of many is a prediction. A state's shares are as the DFT code divides it among the atoms, and another division would give other shares.", "zero_of_the_shifts": "The blank only adds HfO₂ to HfO₂, which should shift nothing, yet its vacuum step lies 0.26 ± 0.05 V from that of the stack with no layer, for an unknown cause. So the zero of these shifts is unsure by about that much, and those from the blank were mostly more negative than the measured ones.", "threshold_shift_of_all_cells_V": {"mean": -0.418, "standard_error": 0.079, "cells": 126, "mean_from_the_stack_with_no_layer": -0.154}, "r2SCAN": {"vacuum_step_hafnia_less_silica_eV": -1.761, "slab_gap_eV": 3.256, "highest_filled_state_shares": {"O": 0.91, "Si": 0.01, "Hf": 0.0, "Lu": 0.06, "Sr": 0.02}, "lowest_empty_state_shares": {"O": 0.4, "Si": 0.0, "Hf": 0.6, "Lu": 0.0, "Sr": 0.0}, "threshold_shift_V": 0.659, "largest_force_left_eV_per_angstrom": 0.108, "dopants": {"Lu": {"effective_coordination_number": 5.02, "oxygen_bond_angstrom": 2.195, "share_of_its_oxygens_on_Si": 0.61, "share_of_its_oxygens_on_Hf": 0.48}, "Sr": {"effective_coordination_number": 4.79, "oxygen_bond_angstrom": 2.48, "share_of_its_oxygens_on_Si": 0.89, "share_of_its_oxygens_on_Hf": 0.11}}, "Si_O_Si_bridges": 37, "oxygens_on_one_Si": 22, "O_O_bonds": 0}, "structure_from_the_learned_potentials": {"cell_angstrom": [10.5, 10.5, 29.0], "elements": "O Si O Si O O Si Si O Si O Si O O O O Si O O O O Si Si O O O Si O O O O O Si O O O O Si O O O O Si O O Si Si Si O O O Si O O Si O O O O O O Si Si O O O O O Si Si Si Si O O O O O Hf O Hf O Hf O O O O Hf O O O Hf O O O Hf Hf O O O O O Hf O O O Hf O O O O O Hf Hf Hf Hf Hf Hf O O Hf O O O O Hf Hf O Hf O O Hf O Hf O O O O Hf Hf Hf O O O O O O O Lu O O Lu O O Sr O Lu Lu O Lu Lu O Sr O", "tags": "1100011110000011101010000110011010101000100101000000110010011111111111001212111211112212122112111112212212221221121221222122121222221111221212111111111111111111111", "positions_angstrom": [[9.74, 2.336, 15.281], [5.734, 10.488, 14.737], [5.775, 4.204, 5.588], [0.482, 7.724, 6.231], [7.397, 4.171, 7.598], [2.7, 3.749, 10.04], [5.855, 0.867, 10.133], [10.498, 8.865, 15.445], [6.058, 9.013, 14.316], [7.151, 4.893, 6.151], [1.87, 5.605, 8.466], [2.647, 4.184, 8.477], [4.549, 8.046, 6.489], [10.038, 4.964, 7.463], [6.61, 2.261, 9.584], [6.152, 6.002, 11.292], [5.934, 7.024, 9.972], [0.224, 9.252, 5.687], [7.418, 7.715, 9.848], [6.677, 8.81, 7.602], [5.444, 1.216, 11.627], [1.114, 0.074, 6.139], [10.056, 5.0, 5.831], [2.691, 8.866, 8.392], [0.391, 0.531, 7.508], [0.918, 4.706, 11.924], [2.07, 3.515, 11.529], [0.072, 7.45, 7.807], [1.223, 1.496, 5.358], [10.152, 5.916, 9.954], [1.199, 2.128, 11.52], [8.544, 4.627, 5.327], [3.609, 9.337, 9.742], [0.797, 4.043, 5.351], [1.416, 4.136, 16.015], [3.434, 2.932, 5.642], [7.002, 10.232, 9.934], [5.918, 7.465, 7.12], [4.088, 4.281, 7.741], [10.306, 6.548, 5.349], [5.443, 8.119, 19.709], [8.363, 1.619, 7.693], [0.286, 5.98, 8.487], [9.562, 3.401, 10.636], [2.669, 10.062, 6.193], [7.198, 5.419, 12.566], [9.507, 0.617, 8.315], [7.537, 9.067, 8.948], [5.611, 6.534, 8.412], [2.092, 7.518, 6.179], [8.942, 9.605, 8.42], [4.738, 3.371, 6.545], [9.352, 1.318, 12.359], [9.949, 1.036, 9.797], [7.131, 2.637, 8.082], [1.788, 3.089, 7.605], [8.771, 5.425, 12.103], [5.706, 2.26, 7.315], [6.842, 6.506, 6.183], [0.166, 9.653, 13.975], [4.569, 0.13, 9.364], [10.101, 1.922, 11.108], [4.163, 6.674, 16.603], [4.692, 8.077, 10.291], [3.224, 3.538, 12.626], [1.82, 1.603, 15.789], [9.915, 7.361, 15.281], [2.648, 9.707, 10.951], [0.633, 2.7, 16.072], [9.948, 4.867, 11.159], [1.808, 2.898, 5.967], [3.081, 8.616, 6.827], [7.259, 3.013, 17.643], [1.954, 9.073, 23.669], [8.874, 8.097, 19.81], [5.454, 9.071, 23.665], [5.336, 0.102, 16.337], [0.168, 6.899, 19.563], [0.062, 8.242, 18.064], [3.705, 2.674, 23.231], [0.194, 5.468, 18.107], [3.646, 1.657, 19.546], [8.985, 0.306, 20.001], [1.899, 2.858, 19.648], [3.707, 4.143, 21.84], [7.206, 4.142, 21.849], [3.807, 1.585, 16.188], [1.963, 6.63, 23.614], [7.252, 0.286, 18.128], [0.204, 4.146, 21.852], [7.204, 2.669, 23.236], [7.224, 8.278, 17.768], [5.37, 5.554, 19.94], [8.954, 6.629, 23.62], [3.751, 6.915, 19.579], [0.19, 1.631, 19.557], [5.438, 2.761, 19.607], [2.431, 7.888, 13.151], [2.019, 5.542, 19.948], [1.958, 3.822, 23.661], [7.208, 1.417, 21.65], [5.562, 9.575, 18.197], [3.712, 6.672, 21.655], [0.197, 1.42, 21.654], [9.23, 9.718, 16.112], [5.457, 5.261, 22.137], [0.202, 9.392, 21.855], [7.207, 6.67, 21.658], [7.343, 5.612, 18.186], [3.703, 9.392, 21.848], [8.952, 3.821, 23.669], [8.916, 4.365, 18.177], [1.881, 4.298, 18.18], [3.706, 7.923, 23.242], [1.764, 9.488, 18.088], [0.204, 7.925, 23.249], [8.954, 5.262, 22.145], [1.942, 0.306, 19.995], [5.456, 1.378, 23.601], [7.204, 7.922, 23.245], [3.703, 1.417, 21.649], [0.204, 2.869, 17.704], [7.206, 9.389, 21.851], [5.456, 6.628, 23.615], [8.943, 9.535, 18.282], [0.203, 2.674, 23.239], [8.956, 2.84, 19.603], [5.455, 0.005, 22.132], [0.206, 6.672, 21.663], [8.952, 9.073, 23.673], [1.953, 0.009, 22.138], [5.452, 3.82, 23.662], [7.194, 6.989, 19.587], [3.521, 0.299, 17.95], [4.262, 0.67, 14.197], [0.195, 0.266, 18.095], [1.952, 1.382, 23.606], [8.953, 0.009, 22.139], [7.203, 1.736, 19.498], [1.957, 5.262, 22.139], [3.592, 2.945, 17.761], [8.95, 1.379, 23.612], [5.654, 6.096, 16.43], [4.07, 8.055, 17.552], [8.534, 4.801, 16.096], [2.078, 8.071, 19.526], [6.732, 3.947, 13.129], [5.034, 2.571, 13.098], [6.959, 1.089, 14.466], [3.354, 6.611, 15.278], [5.502, 4.328, 18.086], [5.367, 0.257, 19.902], [7.056, 6.422, 13.808], [4.709, 7.314, 13.304], [1.48, 9.082, 16.126], [7.755, 6.767, 15.818], [9.092, 0.594, 14.246], [9.015, 5.547, 20.015], [7.357, 3.159, 15.42], [2.118, 9.78, 12.946], [5.141, 2.935, 15.472], [1.287, 6.039, 14.29], [3.53, 5.647, 17.837]]}, "structure_after_r2SCAN": {"cell_angstrom": [10.5, 10.5, 29.0], "elements": "O Si O Si O O Si Si O Si O Si O O O O Si O O O O Si Si O O O Si O O O O O Si O O O O Si O O O O Si O O Si Si Si O O O Si O O Si O O O O O O Si Si O O O O O Si Si Si Si O O O O O Hf O Hf O Hf O O O O Hf O O O Hf O O O Hf Hf O O O O O Hf O O O Hf O O O O O Hf Hf Hf Hf Hf Hf O O Hf O O O O Hf Hf O Hf O O Hf O Hf O O O O Hf Hf Hf O O O O O O O Lu O O Lu O O Sr O Lu Lu O Lu Lu O Sr O", "tags": "1100011110000011101010000110011010101000100101000000110010011111111111001212111211112212122112111112212212221221121221222122121222221111221212111111111111111111111", "positions_angstrom": [[9.273, 2.479, 14.988], [5.256, 10.606, 14.401], [5.775, 4.204, 5.588], [0.482, 7.724, 6.231], [7.397, 4.171, 7.598], [2.607, 3.737, 10.038], [5.837, 0.874, 10.055], [10.086, 9.091, 15.101], [5.565, 9.13, 13.993], [7.151, 4.893, 6.151], [1.87, 5.605, 8.466], [2.647, 4.184, 8.477], [4.549, 8.046, 6.489], [10.038, 4.964, 7.463], [6.62, 2.276, 9.579], [5.992, 5.968, 11.146], [5.878, 7.077, 9.928], [0.224, 9.252, 5.687], [7.378, 7.734, 9.868], [6.677, 8.81, 7.602], [5.312, 1.22, 11.506], [1.114, 0.074, 6.139], [10.056, 5.0, 5.831], [2.691, 8.866, 8.392], [0.391, 0.531, 7.508], [0.733, 4.758, 11.84], [1.89, 3.575, 11.498], [0.072, 7.45, 7.807], [1.223, 1.496, 5.358], [10.077, 6.051, 9.918], [0.994, 2.199, 11.536], [8.544, 4.627, 5.327], [3.608, 9.423, 9.679], [0.797, 4.043, 5.351], [0.941, 4.354, 15.641], [3.434, 2.932, 5.642], [7.001, 10.244, 9.927], [5.918, 7.465, 7.12], [4.088, 4.281, 7.741], [10.306, 6.548, 5.349], [4.997, 8.394, 19.346], [8.363, 1.619, 7.693], [0.286, 5.98, 8.487], [9.515, 3.522, 10.334], [2.669, 10.062, 6.193], [7.006, 5.51, 12.428], [9.507, 0.617, 8.315], [7.537, 9.067, 8.948], [5.611, 6.534, 8.412], [2.092, 7.518, 6.179], [8.942, 9.605, 8.42], [4.738, 3.371, 6.545], [8.959, 1.673, 12.146], [9.949, 1.021, 9.796], [7.131, 2.637, 8.082], [1.788, 3.089, 7.605], [8.595, 5.429, 11.992], [5.706, 2.26, 7.315], [6.842, 6.506, 6.183], [-0.264, 9.853, 13.627], [4.61, 0.143, 9.202], [9.929, 2.072, 10.982], [3.72, 6.919, 16.237], [4.649, 8.139, 10.257], [3.022, 3.65, 12.6], [1.378, 1.827, 15.44], [9.497, 7.592, 14.985], [2.685, 9.907, 10.863], [0.181, 2.909, 15.722], [9.794, 4.942, 11.035], [1.808, 2.898, 5.967], [3.081, 8.616, 6.827], [6.86, 3.279, 17.351], [1.504, 9.377, 23.279], [8.428, 8.375, 19.431], [5.004, 9.375, 23.275], [4.858, 0.265, 15.986], [-0.255, 7.178, 19.178], [-0.367, 8.523, 17.702], [3.255, 2.978, 22.841], [-0.232, 5.745, 17.736], [3.205, 1.949, 19.166], [8.536, 0.59, 19.616], [1.451, 3.145, 19.276], [3.257, 4.447, 21.45], [6.757, 4.446, 21.46], [3.372, 1.812, 15.836], [1.513, 6.934, 23.224], [6.806, 0.558, 17.75], [-0.246, 4.45, 21.463], [6.754, 2.973, 22.846], [6.783, 8.546, 17.403], [4.944, 5.833, 19.532], [8.504, 6.933, 23.231], [3.312, 7.186, 19.19], [-0.252, 1.907, 19.178], [4.99, 3.036, 19.219], [2.014, 8.101, 12.87], [1.576, 5.824, 19.568], [1.508, 4.126, 23.271], [6.758, 1.721, 21.26], [5.124, 9.836, 17.841], [3.263, 6.975, 21.265], [-0.253, 1.724, 21.265], [8.813, 9.943, 15.769], [5.007, 5.564, 21.748], [-0.248, 9.696, 21.466], [6.757, 6.974, 21.269], [6.949, 5.905, 17.772], [3.253, 9.695, 21.459], [8.502, 4.125, 23.279], [8.511, 4.63, 17.85], [1.448, 4.557, 17.79], [3.256, 8.226, 22.852], [1.325, 9.771, 17.723], [-0.246, 8.229, 22.859], [8.504, 5.566, 21.755], [1.492, 0.59, 19.614], [5.006, 1.682, 23.211], [6.755, 8.226, 22.855], [3.253, 1.72, 21.26], [-0.245, 3.124, 17.349], [6.757, 9.693, 21.461], [5.006, 6.931, 23.225], [8.502, 9.806, 17.915], [-0.247, 2.978, 22.849], [8.532, 3.121, 19.28], [5.006, 0.309, 21.742], [-0.243, 6.976, 21.274], [8.502, 9.377, 23.283], [1.503, 0.313, 21.748], [5.002, 4.123, 23.272], [6.751, 7.264, 19.195], [3.078, 0.575, 17.59], [3.799, 0.826, 13.87], [-0.248, 0.541, 17.716], [1.503, 1.686, 23.216], [8.503, 0.313, 21.749], [6.766, 2.015, 19.119], [1.508, 5.566, 21.749], [3.142, 3.212, 17.38], [8.501, 1.682, 23.222], [5.212, 6.344, 16.074], [3.641, 8.301, 17.173], [8.17, 4.993, 15.772], [1.652, 8.352, 19.148], [6.534, 4.064, 13.02], [4.85, 2.665, 12.889], [6.481, 1.21, 14.146], [2.917, 6.774, 14.92], [5.068, 4.581, 17.666], [4.92, 0.542, 19.53], [6.78, 6.612, 13.553], [4.286, 7.407, 12.948], [1.071, 9.334, 15.763], [7.357, 6.972, 15.565], [8.611, 0.723, 13.896], [8.569, 5.836, 19.639], [7.069, 3.308, 15.152], [1.824, 10.026, 12.753], [4.802, 3.096, 15.209], [0.828, 6.287, 13.986], [3.082, 5.904, 17.463]]}, "run_times": ["melt and quench of 2 cells with the learned potential PET-MAD, 64 runs (163 atoms): 2,035 to 5,457 s each on 4 vCPUs (AMD EPYC, Intel Xeon).", "r²SCAN relaxation, 127 runs (163 atoms): 138 to 1,285 s each on 16 vCPUs (AMD EPYC, Intel Xeon).", "HSE06 single point, 4 runs (163 atoms): 678 to 1,212 s each on 16 vCPUs (Intel Xeon)."]}